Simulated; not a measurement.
{"formula": "TaNb12In3", "space_group": "Pmmm", "property": "orbital make-up of the electronic states", "method": {"name": "r²SCAN, with Löwdin's projections of the states", "program": "our DFT code", "known_error": "In our tests on 61 crystals, our DFT code and VASP agreed within 0.05 eV on a centre and 1 point on a share nine times in ten, but another choice of orbitals often changes a share by 10 to 60% of itself, and typically moves a centre by 0.1 eV, or by 0.3 for an early metal's d and 0.7 for a metal's p."}, "notes": ["Our DFT code projects the states on free atoms' orbitals, made orthogonal by Löwdin's method, and our own script averages over energy, so counts and shares are approximate.", "A shell's centre is the mean energy of the middle 80% of its filled states, over all its element's atoms, and its marks are the means around their 10% and 90% points. Its count includes its share of the bonds, so a formally empty shell has one too.", "Energies are from the Fermi level, and states are counted down to −17 eV. A shell may have gaps between its marks, so its centre is a mean and needn't be a level. Weight in a distant band can pull a mark far out, and the centre too.", "Densities of states are of both spins, and are converged to about 5%, except beside narrow peaks and in dips. Those at the Fermi level are averaged over about 0.1 eV, so beside a steep edge they take in its tail.", "The rest of the states lies in shells that aren't named, such as most elements' outer s, or in no orbital, as between the atoms. Most metals' empty p shells aren't projected on, so their neighbours' counts and shares take in part of that weight.", "These states are calculated without spin–orbit coupling, which would split In 5p and Ta 5d."], "structure": {"cell": {"a": 5.279, "b": 5.327, "c": 10.583}, "sites": [["Ta", "1a", 0, 0, 0], ["Nb", "2k", 0.2417, 0.5, 0], ["Nb", "2l", 0.2473, 0.5, 0.5], ["Nb", "2s", 0.5, 0, 0.1215], ["Nb", "2s", 0.5, 0, 0.3742], ["Nb", "4u", 0, 0.2428, 0.2461], ["In", "1c", 0, 0, 0.5], ["In", "2t", 0.5, 0.5, 0.2497]], "relaxed_in": "r²SCAN", "starting_structure": "a calculated one from the Alexandria database"}, "values": {"filled_shells": {"Ta 5d": {"electrons_per_atom": 3.8, "centre_eV": -1.8, "lower_mark_eV": -3.3, "upper_mark_eV": -0.4}, "Nb 4d": {"electrons_per_atom": 4.2, "centre_eV": -1.75, "lower_mark_eV": -3.7, "upper_mark_eV": -0.3}, "In 5s": {"electrons_per_atom": 1.0, "centre_eV": -6.46, "lower_mark_eV": -7.3, "upper_mark_eV": -3.4}, "In 5p": {"electrons_per_atom": 2.3, "centre_eV": -2.52, "lower_mark_eV": -4.2, "upper_mark_eV": -0.7}}, "states_at_the_fermi_level_per_eV_per_atom": 1.08, "mean_states_per_eV_per_atom_in_ranges_from_the_fermi_level": {"−1.5 to 0 eV": 1.12, "−0.3 to 0 eV": 1.22, "0 to 0.3 eV": 1.01, "0 to 1.5 eV": 0.64}, "shares_at_the_fermi_level_percent": {"Nb 4d": 83, "In 5p": 5, "Ta 5d": 3, "the rest": 8}, "states_at_the_fermi_level_per_eV_per_atom_of_its_element": {"Ta 5d": 0.6, "Nb 4d": 1.19, "In 5s": 0.026, "In 5p": 0.29}}, "ground_state": {"method": "r²SCAN", "program": "our DFT code", "energy_above_hull_meV_per_atom": 4, "magnetic_order": "none"}, "notes_on_the_results": {"notes": ["Within 1.5 eV of the Fermi level the density of states, per eV and atom and averaged over about 0.1 eV, is highest (1.29) at −0.25 eV. Within 1.5 eV of the Fermi level it is lowest (0.51) at +0.50 eV."]}, "run_times": {"this_property": ["Our DFT code, r²SCAN single point with density of states (16 atoms, 196 k-points, 1,183-point k-mesh for the density of states): 38 s on 16 vCPUs (AMD EPYC)."]}}